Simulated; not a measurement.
{"formula": "La2ZrCo9", "space_group": "R-3m", "property": "magnetic ground state among collinear orders", "method": {"name": "r²SCAN", "program": "dft", "known_error": "On metals of V to Ni other than oxides and halides in our tests, it told rightly whether a magnet has a net moment or is an antiferromagnet in 82 of 96, made strong magnets' net moments 14% too large on average, and gave moments to 13 of 22 that have no magnetic order. Its competing phases and elements may have used any of our builds. Put on one zero, their energies agreed within 0.13 meV per atom in nine of ten, but about one magnetic run in fifty ended in another state."}, "notes": ["The moments are spins alone, and a site's is that within a sphere whose radius is about 0.4 of its atom's shortest bond.", "A label such as Co1 counts that element's sites, in the structure's order.", "Moments that are too large can reverse the polarisation's sign, as they do in iron.", "r²SCAN puts the magnetic metals Cr, Fe and Co too low in energy beside many of their compounds, so one that has been made can seem unstable, most of all where that element is among its competing phases.", "In our tests r²SCAN made most magnetic metals' net moments too large, a few by over half. A weak moment can be several times too large, and even a large one may not be real."], "caution": "Some of these results are doubtful; see the notes after them.", "values": {"magnetic_order": "ferrimagnetic", "kind_of_order_is_decided_in_this_method": true, "net_moment_μB_per_formula_unit": 11.48, "magnetisation_T": 0.75, "site_moments_μB": {"La": -0.27, "Zr": -0.5, "Co1": 1.25, "Co2": 1.65, "Co3": 1.71}, "spin_polarisation_at_fermi_level_percent": -51, "list_of_orders": [{"order": "parallel spins", "energy_meV_per_magnetic_atom": 0}, {"order": "spins opposed in none of the Co2–Co3 pairs at 2.35 Å, none at 2.50 Å, half of the Co1–Co3 pairs at 2.75 Å and half of the Co1–Co2 pairs at 4.49 Å", "energy_meV_per_magnetic_atom": 11.3}, {"order": "spins opposed in half of the Co2–Co3 pairs at 2.35 Å, half at 2.50 Å, half of the Co1–Co3 pairs at 2.75 Å and none of the Co1–Co2 pairs at 4.49 Å", "energy_meV_per_magnetic_atom": 33}, {"order": "spins opposed in all of the Co2–Co3 pairs at 2.35 Å, none at 2.50 Å, none of the Co1–Co3 pairs at 2.75 Å and none of the Co1–Co2 pairs at 4.49 Å", "energy_meV_per_magnetic_atom": 54}]}, "structure": {"cell": {"a": 4.854, "c": 26.21}, "sites": [["La", "6c", 0, 0, 0.1393], ["Zr", "3a", 0, 0, 0], ["Co", "3b", 0, 0, 0.5], ["Co", "6c", 0, 0, 0.3289], ["Co", "18h", 0.1624, 0.8376, 0.4088]], "relaxed_in": "r²SCAN", "starting_structure": "a calculated one from the Alexandria database"}, "ground_state": {"method": "r²SCAN", "program": "dft", "energy_above_hull_meV_per_atom": 139}, "notes_on_the_results": {"notes": ["By their coarse meshes of k-points, the list's energies can be several meV off.", "The polarisation is averaged over about 0.1 eV, and is negative since it favours the minority spin.", "This is the lowest state found from 17 collinear starts. The list's distances and energies, per Co, are from rougher runs with fewer k-points, on the structure relaxed from parallel spins. With the two compared states relaxed and with the full k-points, the best other state whose large spins aren't parallel (spins opposed in half of the Co2–Co3 pairs at 2.35 Å, half at 2.50 Å, half of Co1–Co3 at 2.75 Å and none of Co1–Co2 at 4.49 Å) lies 10.9 meV per Co higher. The list leaves out further states, from +38 up.", "The best other state, which lay at +33 meV per Co in the rougher runs, has relaxed into a structure that differs from the ground state's by shifts of up to 0.17 Å. A start with parallel spins that is relaxed from there reaches no clearly lower form."]}}